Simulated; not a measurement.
{"formula": "GaAlP2S8", "space_group": "P222", "property": "second-order optical susceptibility", "method": {"name": "r²SCAN perturbation theory to third order, for the electrons at low frequency with the ions held, on the structure from r²SCAN+rVV10", "program": "The DFT code, with our own scripts for the figures over directions", "known_error": "In our tests on 17 crystals with gaps over 1.5 eV in r²SCAN, a main entry was typically 15% from the one measured with infrared light and at worst 3 times it, in NaNO₂, and small entries were far rougher."}, "notes": ["The response has local fields but no excitons, and keeps r²SCAN's own gap, which is about 2.9 eV on its k-mesh, though a mesh can miss the band edges.", "d is half of χ⁽²⁾, in Voigt's notation with x, y and z along a, b and c. Symmetry, and Kleinman's at low frequency, gives the entries that aren't listed, and all change sign in the inverted crystal.", "A powder's d is Kurtz and Perry's root mean square over orientations, which ignores phase matching. The largest d is a size, without its sign.", "Miller's ratio is the powder's d over the cube of the mean linear susceptibility.", "The remaining notes are on the crystal's structure and ground state.", "The gap in r²SCAN+rVV10 is typically 20 to 30% too narrow, by our tests."], "caution": "The crystal's structure or ground state is in some doubt; see the notes after the results.", "values": {"powder_d_pm_per_V": 0.55, "largest_d_with_pump_and_harmonic_polarised_alike_pm_per_V": 0.75, "light_polarised_for_that_d": "at θ = 55° from z and φ = 45° from x", "d_pm_per_V": {"d14": -0.65}, "refractive_indices_for_light_polarised": {"along a": 1.986, "along b": 2.074, "along c": 1.915}, "miller_ratio_pm_per_V": 0.021}, "structure": {"cell": {"a": 5.649, "b": 5.728, "c": 9.343}, "sites": [["Ga", "1a", 0, 0, 0], ["Al", "1f", 0.5, 0, 0.5], ["P", "1c", 0, 0.5, 0], ["P", "1d", 0, 0, 0.5], ["S", "4u", 0.2128, 0.2781, 0.1168], ["S", "4u", 0.2252, 0.2051, 0.6199]], "relaxed_in": "r²SCAN+rVV10", "starting_structure": "a calculated one, made by putting other elements into a structure from the Materials Project or the Crystallography Open Database and relaxing it with the learned potential PET-OMat"}, "ground_state": {"method": "r²SCAN+rVV10", "program": "dft", "energy_above_hull_meV_per_atom": 38, "magnetic_order": "none"}, "notes_on_the_results": {"notes": ["The remaining notes are on the crystal's structure and ground state.", "The crystal's relaxation moved far from the starting structure."]}, "run_times": {"this_property": ["r²SCAN DFPT Raman tensors and χ⁽²⁾ with their ground state (12 atoms, 48 k-points, further k-points of its own for the field's response): 54 s on 16 vCPUs (Intel Xeon)."]}}